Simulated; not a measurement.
{"formula": "CsSmSiS4", "space_group": "P2_12_12_1", "property": "surface energy and band edges", "of": {"face": "(0 1 1)", "termination": "S (out of 3 S), with S at 0.32 Å, Sm at 1.15 Å, Si at 1.33 Å, 2 S (out of 3 S) at 1.80 Å and Cs at 2.33 Å beneath it as cut"}, "method": {"name": "r²SCAN+rVV10 on a slab", "program": "our DFT code"}, "notes": ["The cut isn't flat, but goes round some atoms.", "The cut breaks 8.3 Cs–S (3.43 to 3.78 Å) and 5.0 Sm–S (2.86 to 3.02 Å) bonds per nm², for the two new faces together.", "The slab is bare and stoichiometric. A learned potential (PET-OMat) chose its cut and starting positions, from which r²SCAN+rVV10 relaxed it, with its middle held.", "The remaining notes are on the crystal's structure and ground state.", "Sm is calculated as trivalent, with its 4f electrons held in the core, so their moment and levels are left out. Its PAW file is pslibrary's, regenerated with an added f projector that was set by agreement with VASP.", "Sm's empty 4f level may really lie below the conduction band, and narrow the gap.", "The gap in r²SCAN+rVV10 is usually too narrow, unless a real 4f level lies inside it."], "caution": "Some of these results are doubtful; see the notes after them.", "structure": {"cell": {"a": 6.378, "b": 6.708, "c": 17.629}, "sites": [["Cs", "4a", -0.0032, 0.0098, 0.0325], ["Sm", "4a", 0.2069, 0.5164, 0.728], ["Si", "4a", 0.2109, 0.0182, 0.3353], ["S", "4a", 0.0517, 0.5147, 0.0933], ["S", "4a", 0.0698, 0.7489, 0.8564], ["S", "4a", 0.1061, 0.246, 0.8482], ["S", "4a", 0.1181, 0.0651, 0.221]], "relaxed_in": "r²SCAN+rVV10", "starting_structure": "a measured one from the Crystallography Open Database", "slab": {"atoms": 56, "thickness_A": 12.5, "surface_cell": {"a": 6.38, "b": 18.86, "gamma": 90.0}}}, "values": {"surface_energy_J_per_m2": null, "ionisation_energy_eV": null, "electron_affinity_eV": null}, "ground_state": {"method": "r²SCAN+rVV10", "program": "our DFT code", "energy_above_hull_meV_per_atom": 0, "magnetic_order_without_4f_moments": "none"}, "notes_on_the_results": {"notes": ["More than 3.5 Å below the face, neighbouring atoms move 0.6 Å against each other as the slab relaxes, so it may no longer be a piece of this crystal. So its figures are unreliable, and none is given as a value."], "on_the_method": {"known_error": "None applies, since it gives no value."}}, "run_times": {"this_property": ["The learned potential PET-OMat, first guess at the structure, which DFT may not use (28 atoms): 7 s on 4 vCPUs (Intel Xeon).", "The learned potential PET-OMat, screening and relaxations of candidate slabs, 4 runs: from 1.9 min (at most 128 atoms, 1 face) to 9.3 min (at most 128 atoms, 14 faces) on 16 vCPUs (AMD EPYC), summing to 18 min.", "Our DFT code, r²SCAN+rVV10 relaxation in a fixed cell (28 atoms, 9 k-points, cell with vacuum, 4 steps): 66 s on 4 vCPUs (Intel Xeon 6975P-C).", "Our DFT code, r²SCAN+rVV10 relaxation in a fixed cell, 6 runs (cell with vacuum): from 25 s (56 atoms, 9 k-points, 2 steps) to 1.7 min (84 atoms, 3 k-points, 6 steps) on 16 vCPUs, summing to 6.0 min.", "Our DFT code, r²SCAN+rVV10 single point, 3 runs (28 atoms): from 32 s (4 k-points, cell with vacuum) to 73 s (12 k-points, cell with vacuum) on 4 vCPUs (Intel Xeon), summing to 2.5 min.", "Our DFT code, r²SCAN+rVV10 single point, 9 runs: from 24 s (28 atoms, 32 k-points) to 2.3 min (84 atoms, 8 k-points, cell with vacuum) on 16 vCPUs (Intel Xeon), summing to 9.8 min.", "Our DFT code, r²SCAN+rVV10 single point with band energies, 3 runs (cell with vacuum): from 1.7 min (56 atoms, 12 k-points, bands at 16 k-points) to 2.9 min (84 atoms, 8 k-points, bands at 10 k-points) on 16 vCPUs (Intel Xeon), summing to 7.4 min.", "Our DFT code, r²SCAN+rVV10 single point with band energies, 2 runs (28 atoms, bands at 1 k-point): 29 s (8 k-points) and 38 s (12 k-points) on 4 vCPUs (Intel Xeon).", "Our DFT code, HSE06 single point with band energies (28 atoms, 8 k-points, bands at 2 k-points): 2.1 min on 32 vCPUs (Intel Xeon).", "Our DFT code, HSE06 single point (28 atoms, 4 k-points, cell with vacuum): 2.7 min on 16 vCPUs (Intel Xeon).", "Our DFT code, HSE06 single point (56 atoms, 2 k-points, cell with vacuum): 34 min on 32 vCPUs (Intel Xeon).", "Together these used 31 vCPU-hours.", "These runs were for 4 cuts of its faces together."]}}